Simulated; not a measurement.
{"formula": "Mn7GaN2", "space_group": "P4/mmm", "property": "magnetocrystalline anisotropy and orbital moments", "method": {"name": "r²SCAN with spin–orbit coupling, in the projected form, by second variation, summed by tetrahedra, without the spins' canting", "program": "dft", "known_error": "On 20 ferromagnetic metals in our tests, given their measured structures and orders, it had the measured easy direction for 16 and the anisotropy constant within a factor of two for 10, but another order can reverse its sign. r²SCAN has no unique form for spins that can tilt. On 60 random magnets with small cells, in the DFT code but with smearing, older PAW data and coarser k-meshes, the spin–orbit part in its multicollinear form, which we trust less, differed from the projected form's by a median of 21%, and had the other sign for 6."}, "notes": ["The anisotropy is for 0 K, and includes the dipolar energy. We haven't tested the orbital moments against measurements.", "The remaining notes are on the crystal's structure and ground state.", "r²SCAN can give a metal moments that are too large, or that the real one lacks, and can choose the wrong order.", "r²SCAN's large moments on Mn made several metals' volumes over 5% too large in our tests."], "caution": "The crystal's structure or ground state is in some doubt; see the notes after the results.", "values": {"anisotropy_constant_MJ_per_m3": -0.35, "anisotropy_energy_meV_per_magnetic_atom": -0.039, "easy_plane_at_right_angles_to": "c", "direction_is_clear_of_the_k_point_error": true, "field_that_turns_it_out_of_the_plane_T": 0.95, "spin_magnetisation_T": 0.93, "orbital_moments_μB": {"spins along c": {"Mn1": 0.01, "Mn2": 0.027, "Mn3": 0.008, "Mn4": 0.009, "N": -0.003}, "spins along a": {"Mn1": 0.003, "Mn2": 0.0, "Mn3": 0.008, "Mn4": 0.011, "N": -0.001}}}, "measured": ["Measured on Mn3.5Ga0.5N (alloy, perovskite, Pm-3m): saturation moment per atom 0.143 μB (0 K)."], "structure": {"cell": {"a": 4, "c": 7.788}, "sites": [["Mn", "1a", 0, 0, 0], ["Mn", "1b", 0, 0, 0.5], ["Mn", "1c", 0.5, 0.5, 0], ["Mn", "4i", 0, 0.5, 0.2561], ["Ga", "1d", 0.5, 0.5, 0.5], ["N", "2g", 0, 0, 0.2521]], "relaxed_in": "r²SCAN", "starting_structure": "a calculated one, made by putting other elements into a structure from the Materials Project or the Crystallography Open Database and relaxing it with the learned potential PET-OMat"}, "ground_state": {"method": "r²SCAN", "program": "dft", "energy_above_hull_meV_per_atom": 3, "magnetic_order": "ferrimagnetic", "kind_of_order_is_decided_in_this_method": false}, "notes_on_the_results": {"notes": ["In the calculated order, spins are opposed in all of the Mn2–Mn4 pairs at 2.76 Å and in none of the Mn1–Mn4 pairs at 2.82 Å. An element's sites are numbered as they come in the structure. The real crystal's pattern can be another.", "Spin–orbit coupling is added to the collinear state by second variation. In r²SCAN the spin moments within atomic spheres are Mn1 3.11, Mn2 −2.69, Mn3 −4.20, Mn4 3.10, Ga −0.09, N −0.04 μB.", "The spins lie in the plane at right angles to c. Along c they cost 0.0389 meV per magnetic atom more, so K = −0.350 MJ/m³, to within about 0.005 from the k-points and how they are summed.", "In meV per magnetic atom, the energy along a less that along c is made of −0.0009 from spin–orbit coupling in second variation with smearing, +0.0005 from removing the smearing and −0.0385 from the dipolar fields between the atoms (without a sample's shape). Half the change in each element's spin–orbit energy is Mn +0.0054, Ga −0.0060, N −0.0001. That splits what two elements cause together equally between them, and would add up to the first part if second order were exact. The shares leave out what removing the smearing adds, so they are at best a rough guide to which element causes the anisotropy.", "Orbital moments are means over a site's atoms, projected on orthogonalised (Löwdin) atomic orbitals, in second variation, and positive where parallel to the atom's spin.", "As a magnet it has no easy axis, and so no magnetic hardness.", "The dipolar part is summed over the spin density of the run without spin–orbit coupling. It leaves out each atom's field on itself, taking an atom to be all the points that lie nearest to it. With touching spheres as the atoms, it would be −0.0373 meV per magnetic atom, in place of −0.0385.", "In its projected form, r²SCAN sees the spin density only along the direction that is being tested, so a tilt of the spins away from that direction has no exchange field. Symmetry lets the spins cant when they lie along some of these directions. The projected form leaves out the energy of that canting, which can exceed the whole anisotropy, and reverse its sign.", "The finest k-mesh has 3,456 points. The directions' energies are summed on it by tetrahedra, which have no smearing but converge more slowly with the k-mesh. The density, the spin and orbital moments and the elements' shares have a Gaussian smearing of 0.1 eV. The PAW data and the cutoff, of 561 eV, are the defaults of the DFT code.", "The remaining notes are on the crystal's structure and ground state.", "The magnetic order is undecided, since the lowest states are too close to rank with confidence."]}, "run_times": {"this_property": ["r²SCAN single point (10 atoms, 432 k-points, spin-polarised): 28 s on 4 vCPUs (Intel Xeon).", "NumPy and SciPy, dipolar sum over the spin density: 4 s on 4 vCPUs (Intel Xeon).", "r²SCAN single point with force-theorem magnetic anisotropy, continued from the converged state (10 atoms, 432 k-points, 3,456-point k-mesh for the non-self-consistent bands, spin-polarised): 3.2 min on 4 vCPUs (Intel Xeon).", "Together these used 15 vCPU-minutes."]}}